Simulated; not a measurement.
{"formula": "BaMg(CO3)2", "space_group": "R-3", "property": "point defect", "of": {"defect": "Ba vacancy"}, "method": {"name": "r²SCAN supercell at one k-point, searched from several starting structures in PBEsol, corrected for its size, and set against HSE06's band edges", "program": "VASP 6.6.1, with our DFT code for the band edges and the permittivity, and pydefect 0.10.1 for the correction", "known_error": "This sort of defect wasn't checked systematically, but donors' levels deeper than 0.1 eV were 0.4 eV from measured ones on average, and anion vacancies' 0.6 eV, and localised holes were up to 0.8 eV too deep; formation energies were 0.5 eV off for Schottky and Frenkel pairs, nearly all in halides, and a like calculation of neutral oxygen vacancies was 0.8 eV off."}, "notes": ["Charges from +2 to −2 were calculated, in a supercell of 60 atoms whose images lie 9.5 Å apart. There, at one mean-value k-point, away from Γ, VASP relaxed 19 defect structures with PBEsol, and then, with r²SCAN, the best at each charge that the defect held. A relaxation stops, often at its first step in the second functional, once it is predicted to gain under 4 meV more in the first or 8 meV in the second, and that gain is counted. One that runs out of steps may have up to 50 meV left. The size correction (after Kumagai and Oba) uses a static permittivity of 9.2 to 12.8 by axis.", "The remaining notes are on the crystal's structure and ground state.", "The gap in r²SCAN is typically 20 to 30% too narrow, by our tests."], "caution": "Some of these results are doubtful; see the notes after them.", "values": {"host_band_gap_eV": 6.25, "stable_charges": [0, -1, -2], "further_charges_may_be_stable": true, "transition_levels": [{"charges": "0/-1", "above_valence_band_eV": null, "below_conduction_band_eV": null}, {"charges": "-1/-2", "above_valence_band_eV": 1.96, "below_conduction_band_eV": 4.3, "kind": "hole localised at the defect"}], "formation_energy_with_fermi_level_at_valence_band_top_eV": {"0": null, "-1": 3.78, "-2": 5.74}, "formation_energy_with_fermi_level_in_mid_gap_eV": -0.52, "growth_for_these_energies": {"favours_the_defect": "most", "chemical_potentials_from_elements_at_0_K_eV": {"Ba": -7.06}, "in_equilibrium_with": ["O₂ gas at 1000 K and 1 bar", "solid BaCO₃ from the Materials Project", "solid CO₂ from the Materials Project"]}, "opposite_growth": {"chemical_potentials_from_elements_at_0_K_eV": {"Ba": -4.59}, "in_equilibrium_with": ["elemental C", "solid BaCO₃ from the Materials Project", "solid MgCO₃ from the Materials Project", "solid MgO from the Materials Project"], "adds_to_formation_energy_eV": 2.47}, "unpaired_electrons": {"-1": 1, "-2": 0}, "capture_of_a_carrier": {"charge_before": -1, "captures": "electron", "zero_phonon_line_eV": 4.3, "relaxation_energy_eV": 1.37, "mean_phonon_energy_meV": 89, "huang_rhys_factor": null, "classical_barrier_to_nonradiative_capture_eV": 1.58, "emission_peak_if_radiative_eV": 2.93, "emission_width_at_300_K_eV": 0.85}}, "structure": {"cell": {"a": 5.031, "c": 16.669}, "sites": [["Ba", "3a", 0, 0, 0], ["Mg", "3b", 0, 0, 0.5], ["C", "6c", 0, 0, 0.2395], ["O", "18f", 0.0408, 0.4908, 0.9083]], "relaxed_in": "r²SCAN", "starting_structure": "a calculated one from the Alexandria database"}, "ground_state": {"method": "r²SCAN", "program": "our DFT code", "energy_above_hull_meV_per_atom": 2, "magnetic_order": "none"}, "notes_on_the_results": {"notes": ["Aligned by the mean electrostatic potential, HSE06's valence-band top lies 0.90 eV below r²SCAN's, and its conduction-band bottom 0.45 eV above r²SCAN's, whose gap is 4.90 eV with the supercell's settings. Unless it is said below, a deep level stays put while those edges move, so its depth changes by that edge's shift.", "The level (0/−1) isn't given: a further hole may well be held like the one before it, but this method can't show how deeply. At the level (−1/−2) the hole is localised on and around one O (one with 1 Ba, 1 C and 1 Mg neighbours). Its energy is taken from the orbital that it empties, in the distorted cell with that orbital filled, since r²SCAN would spread it out, and moves with the valence-band top from r²SCAN to HSE06. It isn't known whether the defect can turn positive.", "At a charge of −2, its 12 nearest O (at first 2.82 to 3.08 Å away) move by 0.1 to 0.3 Å outwards, and its 6 nearest C (at first 3.30 Å away) move about 0.05 Å outwards. At a charge of −1 the defect has the localised hole. 57% of its orbital is on one O, with 40% in all on two more O nearby. The first O's bond to C, of 1.27 Å, lengthens by 0.02 Å, its bond to Mg, of 2.01 Å, lengthens by 0.17 Å, and its bond to Ba, of 3.14 Å, lengthens by 0.30 Å. The O moves 0.20 Å relative to those neighbours.", "These energies put the crystal 2 meV per atom above its competing phases of other formulas, which is within the functional's error, so it is taken as level with them, which narrows the chemical potentials' range or fixes them.", "At a charge of −1 the defect can capture an electron from the conduction-band bottom, which frees 4.30 eV. The atoms then move, by 4.0 amu^½ Å in mass-weighted distance, and give 1.37 eV to phonons, so the emission peaks at 2.93 eV. Of that relaxation, 0.53 eV is the correction for the cell's size, mostly for the ions' polarisation beyond it. The motion and its forces are only those within the cell. By the forces that set off that motion, the phonons' mean energy is 89 meV, and so the Huang–Rhys factor is 15. That makes the band 0.82 eV wide at half its height in the cold, and 0.85 eV at 300 K. The two states' parabolas cross 1.6 eV up, which is the classical barrier to capture without light. Any error in HSE06's gap passes into these energies. Stiff modes rule the phonons' mean energy, and far softer ones the atoms' motion, so that Huang–Rhys factor can't be trusted. The electron is taken from its band's edge, though by this method it first traps itself in this crystal, by 1.62 eV, which would lower the zero-phonon line by as much. In our tests in GaN, this method's emission peaks were 0.15 to 0.9 eV too low.", "At a charge of 0 at least one starting structure didn't settle, or rearranged the whole cell, and is left out. At a charge of 0 or above, the vacancy's holes can bond the anions around it in many ways. So further starting structures brought those anions together, or moved one towards the empty site. The most promising new structures, if any, were also relaxed in r²SCAN, and count where it finds them clearly lower. A still lower one isn't ruled out.", "These further numbers aren't settled. By r²SCAN's own states, at 0 and −2, without the trapped one, (0/−2) lies 0.60 eV above the valence-band top.", "With the Fermi level at the conduction-band bottom, Mg on Ba's site and a distant vacancy of Mg together cost 1.9 eV less, so there this vacancy may turn into such a pair. By this method a hole also traps itself in the perfect crystal, by 0.81 eV, so no more than the rest of its depth binds it to the defect.", "These numbers aren't settled, and are only for information. With the Fermi level at the valence-band top, the formation energy came out at 3.55 eV or less at a charge of 0. A bound isn't a run's energy, but that of the next charge with a weakly bound carrier added.", "O₂ is taken as no richer than at 1000 K and 1 bar, and all else is at 0 K. With the Fermi level less than 3.39 eV below the conduction-band bottom its energy is below zero, so it would form until it had pushed the Fermi level back.", "The size correction reaches 1.6 eV, so the energy at a charge of −2 is less sure. HSE06 often makes so wide a gap too narrow, by a few tenths of an eV or, in the widest, by over 2 eV, so levels may lie further from one edge or both than is given, and one just inside the true gap may be missed. The edges' error also passes into the formation energies of charged states, and of those with a shallow or localised carrier.", "Another form of this crystal is 1 meV per atom lower, so this one may be unstable to a distortion that this supercell can't hold."]}, "run_times": {"this_property": ["Our DFT code, r²SCAN single point, 2 runs (10 atoms): 4 s (81 k-points) and 7 s (320 k-points) on 4 vCPUs (Intel Xeon).", "Our DFT code, HSE06 single point (10 atoms, 50 k-points): 8 s on 16 vCPUs (AMD EPYC).", "Our DFT code, r²SCAN single point with band energies (10 atoms, 196 k-points, bands at 4 k-points): 7 s on 4 vCPUs (Intel Xeon).", "Our DFT code, r²SCAN DFPT Γ-point phonons, permittivity and Born charges with their ground state (10 atoms, 81 k-points, further k-points of its own for the field's response): 10 s on 16 vCPUs (AMD EPYC).", "pydefect, finite-size charge corrections, 22 runs: 1 to 4 s each on 4 vCPUs (AMD EPYC), summing to 54 s.", "Its runs, timed or not, include those on the perfect crystal, and any on an element, but not those behind its hull of competing phases."]}}